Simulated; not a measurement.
{"formula": "Cs3Pd2Br7", "space_group": "I4/mmm", "property": "magnetic ground state among collinear orders", "method": {"name": "r²SCAN+rVV10", "program": "dft", "known_error": "On insulators without a U in our tests, it told rightly whether a magnet has a net moment or is an antiferromagnet in 124 of 135, missed measured ordered moments by 0.4 μB on average, and gave an order to 9 of 22 that really have none. Its competing phases and elements may have used any of our builds. Put on one zero, their energies agreed within 0.13 meV per atom in nine of ten, but about one magnetic run in fifty ended in another state."}, "notes": ["The moments are spins alone, and a site's is that within a sphere whose radius is about 0.4 of its atom's shortest bond.", "A label such as Br2 counts that element's sites, in the structure's order.", "Without a U, the gap in r²SCAN+rVV10 of a compound with moments on an open d shell can be several times too narrow."], "caution": "Some of these results are doubtful; see the notes after them.", "structure": {"cell": {"a": 5.271, "c": 27.795}, "sites": [["Cs", "2a", 0, 0, 0], ["Cs", "4e", 0, 0, 0.182], ["Pd", "4e", 0, 0, 0.4058], ["Br", "2b", 0, 0, 0.5], ["Br", "4e", 0, 0, 0.3114], ["Br", "8g", 0, 0.5, 0.0931]], "relaxed_in": "r²SCAN+rVV10", "starting_structure": "a calculated one from the Alexandria database"}, "values": {"magnetic_order": "antiferromagnetic", "kind_of_order_is_decided_in_this_method": true, "net_moment_μB_per_formula_unit": 0.0, "site_moments_μB": {"Pd": [0.63, -0.63], "Br2": [0.06, -0.06]}, "list_of_orders": [{"order": "the ground state's order (spins opposed in all of the Pd–Pd pairs at 5.22 Å and all at 5.25 Å)", "energy_meV_per_magnetic_atom": -36}, {"order": "no moments", "energy_meV_per_magnetic_atom": 0}]}, "ground_state": {"method": "r²SCAN+rVV10", "program": "dft", "energy_above_hull_meV_per_atom": 2}, "notes_on_the_results": {"notes": ["By their coarse meshes of k-points, the list's energies can be several meV off.", "Spins are opposed in all of the Pd–Pd pairs at 5.24 Å and in all at 5.27 Å. The pairs that Br bridges at over 140° are Pd–Br–Pd at 5.24 Å (180°) and 5.27 Å (179°), all opposed.", "This is the lowest state found from 11 collinear starts. The list's distances and energies, per Pd, are from rougher runs with fewer k-points, on the structure relaxed from parallel spins. With the two compared states relaxed and with the full k-points, this state lies 38 meV per Pd below the state without moments. In the list, the state at 0 is a metal."]}}